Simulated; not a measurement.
{"formula": "CdIn2Se4", "space_group": "P-42m", "property": "second-order optical susceptibility", "method": {"name": "r²SCAN perturbation theory to third order, for the electrons at low frequency with the ions held, on the structure from r²SCAN+rVV10", "program": "The DFT code, with our own scripts for the figures over directions", "known_error": "In our tests on CdTe, ZnGeP₂, GaAs and ZnO, whose gaps in r²SCAN are under 1.5 eV, the largest entries were 1.2, 1.2, 1.35 and 3.2 times those measured with infrared light (ZnO's by Zu et al., arXiv:2304.14532), and a smaller entry was far rougher."}, "notes": ["The response has local fields but no excitons, and keeps r²SCAN's own gap, which is about 1.4 eV on its k-mesh, though a mesh can miss the band edges.", "d is half of χ⁽²⁾, in Voigt's notation with x, y and z along a, b and c. Symmetry, and Kleinman's at low frequency, gives the entries that aren't listed, and all change sign in the inverted crystal.", "A powder's d is Kurtz and Perry's root mean square over orientations, which ignores phase matching. The largest d is a size, without its sign.", "A direction in square brackets is a lattice vector's.", "The remaining notes are on the crystal's structure and ground state.", "The gap in r²SCAN+rVV10 is typically 20 to 30% too narrow, by our tests."], "values": {"powder_d_pm_per_V": 32.4, "largest_d_with_pump_and_harmonic_polarised_alike_pm_per_V": 44.2, "light_polarised_for_that_d": "along [111]", "d_pm_per_V": {"d14": 38.3}, "refractive_indices_for_light_polarised": {"across c": 2.595, "along c": 2.569}, "miller_ratio_pm_per_V": 0.176}, "structure": {"cell": {"a": 5.797, "c": 5.953}, "sites": [["Cd", "1a", 0, 0, 0], ["In", "2f", 0.5, 0, 0.5], ["Se", "4n", 0.2747, 0.2747, 0.2323]], "relaxed_in": "r²SCAN+rVV10", "starting_structure": "a calculated one from the Materials Project"}, "ground_state": {"method": "r²SCAN+rVV10", "program": "dft", "energy_above_hull_meV_per_atom": 0, "magnetic_order": "none"}, "notes_on_the_results": {"notes": ["Miller's ratio is the powder's d over the cube of the mean linear susceptibility. The run bounds its own numerical error at 0.03 pm/V in an entry of d."]}, "run_times": {"this_property": ["r²SCAN DFPT Raman tensors and χ⁽²⁾ with their ground state (7 atoms, 4×4×4 k-mesh, 7×7×7 k-mesh for the density and further k-points of its own for the field's response): 3.7 min on 16 vCPUs (AMD EPYC)."]}}